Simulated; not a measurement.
{"formula": "SnIrSe3", "space_group": "P2_1/m", "property": "Mössbauer parameters", "of": {"nucleus": "119Sn"}, "method": {"name": "r²SCAN+rVV10", "program": "dft", "known_error": "In our tests its isomer shifts missed 27 measured ones by 0.12 mm/s on average, and its splittings were typically a quarter off, and too large for tin(II)."}, "notes": ["The parameters are for atoms at rest. Velocities are for the γ ray of 23.87 keV. The splitting has the sign of eQVzz, for the excited level's tabulated quadrupole moment Q of −132 mb (Stone, IAEA, INDC(NDS)-0833, 2021).", "The isomer shift is against CaSnO₃ or SnO₂, from the density at the nucleus by a straight line that is fitted to the measured shifts of 27 sites. How well it ranks similar crystals hasn't been tested.", "Spin–orbit coupling is left out, which can move the gradients at and beside Sn and Ir. In our tests it moved some heavy elements' by next to nothing, and Bi's in Bi₂Se₃ by over half."], "values": {"sites": {"Sn": {"isomer_shift_mm_per_s": 2.71, "quadrupole_splitting_mm_per_s": 0.34, "Vzz_1e21_V_per_m2": -3.95, "asymmetry": 0.51, "Vzz_axis": "at 40° to its shortest bond (to Se)"}}}, "structure": {"cell": {"a": 6.695, "b": 3.798, "c": 9.037, "beta": 91.64}, "sites": [["Sn", "2e", 0.0813, 0.25, 0.2005], ["Ir", "2e", 0.4202, 0.25, 0.8243], ["Se", "2e", 0.1152, 0.25, 0.6574], ["Se", "2e", 0.4455, 0.25, 0.3249], ["Se", "2e", 0.6993, 0.25, 0.0174]], "relaxed_in": "r²SCAN+rVV10", "starting_structure": "a calculated one from the Alexandria database"}, "ground_state": {"method": "r²SCAN+rVV10", "program": "dft", "energy_above_hull_meV_per_atom": 101, "magnetic_order": "none"}, "notes_on_the_results": {"notes": ["By Löwdin's projections, Sn's valence shell holds 1.63 s and 1.96 p electrons, of which the p orbital along the axis of Vzz holds 0.66 electrons, and the two across it 0.65 each on average. These counts move charge from anions to cations, so they compare only between sites with like neighbours, and to about 0.03 electron. In our tests an imbalance of under 0.2 electron followed the gradient poorly. In a few test crystals an s electron was worth about +3.6 mm/s of shift, and a p electron −0.4."]}, "run_times": {"this_property": ["r²SCAN+rVV10 single point with electric field gradients, 2 runs (10 atoms): 29 s (840 k-points) and 76 s (1,716 k-points) on 16 vCPUs (Intel Xeon).", "r²SCAN+rVV10 single point (10 atoms, 400 k-points): 49 s on 16 vCPUs (Intel Xeon).", "Together these used 41 vCPU-minutes."]}}